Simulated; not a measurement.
{"material": "amorphous Mg₀.₉Hf₀.₁O₀.₆₇N₀.₂₉ on GaN", "family": "amorphous insulators on GaN and silicon carbide", "design": {"channel": "GaN", "host": "Mg", "guest": "Hf", "share": 0.1, "nitrogen": 0.3}, "what": "one cell of amorphous Mg₀.₉Hf₀.₁O₀.₆₇N₀.₂₉", "formula": "Hf7Mg62N20O46", "method": "Quenched from the melt with the learned potential PET-MAD, which also gave the vibrations, and relaxed with its cell in r²SCAN (our DFT code). The gap with vibrations is from one snapshot, so its difference from the gap at rest is noisy. A gap is at Γ. It passes over one filled level for every 20 anions, and up to as many empty ones that are spread over fewer than ten atoms. The optical permittivity is from r²SCAN in VASP.", "check_against_measurements": {"summary": "Barriers for holes were compared with 18 photoemission values from three groups, mostly of simple oxides on GaN. A change of insulator within one group's values was 0.63 eV off, against 1.03 eV for predicting no change, but among the metal oxides alone it was hardly better than predicting no change. Barriers for electrons failed the same check (1.6 eV off, no better than no change), and oxynitrides, the interface's own dipole and the other properties are unchecked.", "properties": {"barrier for holes": {"bar": "missed, with an error in a change of 0.63 eV, where 0.5 was allowed and predicting no change gives 1.03", "least_change_taken_as_resolved": "0.65 eV"}}, "failed": {"barrier for electrons": "an error in a change of 1.63 eV, against a bar of 0.50 and 1.60 for predicting no change"}}, "known_limit": "Against 12 measured cases on GaN and SiC, ten of this method's conduction edges were within about 0.8 eV, as often high as low. MgO's was about 3 eV too low, and that of an oxide of Al and Ti 1.5 eV too high. So a change in the barrier for electrons between insulators was no better than predicting none.", "caveats": ["By our own rule, a cell is partly crystallised if its cations' strongest Bragg peak is over half a perfect crystal's. Glassy ones have 0.15 to 0.4 of it, and some lie between.", "The hybrid's gaps of these glasses can miss those of real films by about 2 eV either way. Silica's is 9.9 eV against a measured 8.9 (Afanas'ev and Stesmans, 2000), and MgO's barriers on GaN are 2.3 eV for holes and 0.1 for electrons, against a measured 1.2 and 2.8 (Supardan and colleagues, 2019)."], "quench_ps": 14.1, "partly_crystallised": false, "density_g_cm3": 3.893, "optical_permittivity_zz": 3.752, "gap_ev": {"r2scan": 2.384, "hse06": 3.057, "dielectric_dependent_pbe0": 3.898, "dielectric_dependent_pbe0_with_vibrations": 3.822}, "cations": {"Hf": {"anions_around": 5.429, "median_bond_angstrom": 2.123}, "Mg": {"anions_around": 4.484, "median_bond_angstrom": 2.066}}, "largest_force_left_ev_angstrom": 0.016, "structure_from_learned_potential": {"lattice_angstrom": [[11.762, 0.0, 0.0], [0.0, 11.762, 0.0], [0.0, 0.0, 11.762]], "sites_fractional": [["Mg", 0.8522, 0.8182, 0.0006], ["Mg", 0.0272, 0.7271, 0.3237], ["Hf", 0.1219, 0.1966, 0.9356], ["N", 0.1947, 0.4653, 0.6884], ["Hf", 0.8927, 0.6875, 0.5409], ["Mg", 0.9685, 0.9348, 0.1724], ["Mg", 0.7926, 0.6194, 0.7615], ["Mg", 0.6264, 0.7053, 0.0626], ["O", 0.0275, 0.4246, 0.2636], ["O", 0.7298, 0.4352, 0.3479], ["Mg", 0.3799, 0.317, 0.1921], ["Mg", 0.7756, 0.2707, 0.305], ["Mg", 0.4087, 0.7278, 0.588], ["O", 0.477, 0.006, 0.4566], ["O", 0.2756, 0.7963, 0.5259], ["Mg", 0.0049, 0.4342, 0.0975], ["Mg", 0.5004, 0.6193, 0.8755], ["O", 0.6827, 0.3436, 0.625], ["Mg", 0.42, 0.4978, 0.407], ["Hf", 0.4473, 0.3215, 0.9426], ["N", 0.2663, 0.7366, 0.0353], ["O", 0.6334, 0.5766, 0.7891], ["N", 0.8055, 0.8363, 0.552], ["O", 0.8776, 0.36, 0.0246], ["O", 0.5451, 0.7713, 0.938], ["Hf", 0.1097, 0.6675, 0.0676], ["Mg", 0.6339, 0.3504, 0.4653], ["O", 0.578, 0.9867, 0.1276], ["O", 0.6633, 0.9839, 0.8541], ["O", 0.7581, 0.7776, 0.128], ["Mg", 0.8151, 0.6343, 0.1859], ["Mg", 0.1668, 0.1074, 0.5827], ["O", 0.1383, 0.1511, 0.7514], ["Mg", 0.3611, 0.6042, 0.0981], ["O", 0.6981, 0.2971, 0.8766], ["O", 0.8576, 0.9638, 0.3], ["O", 0.9323, 0.2261, 0.3576], ["Mg", 0.0599, 0.2607, 0.2597], ["Mg", 0.7226, 0.9312, 0.1871], ["N", 0.8581, 0.9926, 0.0461], ["O", 0.9996, 0.6658, 0.6839], ["O", 0.3074, 0.9843, 0.123], ["Mg", 0.7099, 0.1756, 0.6059], ["Mg", 0.845, 0.4261, 0.6272], ["O", 0.1659, 0.8288, 0.7811], ["Mg", 0.8911, 0.3213, 0.8549], ["Mg", 0.2371, 0.9848, 0.7726], ["Mg", 0.6074, 0.6539, 0.6332], ["O", 0.9477, 0.2916, 0.6711], ["Mg", 0.0451, 0.5198, 0.7816], ["Mg", 0.6177, 0.1464, 0.8353], ["O", 0.3788, 0.505, 0.943], ["N", 0.4416, 0.1584, 0.2457], ["O", 0.3685, 0.8363, 0.311], ["Mg", 0.2762, 0.3927, 0.5481], ["Mg", 0.2371, 0.1131, 0.2062], ["Mg", 0.8519, 0.0866, 0.4192], ["O", 0.5114, 0.6502, 0.1665], ["Hf", 0.8926, 0.1621, 0.0606], ["Mg", 0.5313, 0.15, 0.3993], ["Mg", 0.4941, 0.2821, 0.6376], ["O", 0.0243, 0.824, 0.033], ["Mg", 0.7096, 0.3603, 0.0368], ["O", 0.7382, 0.2171, 0.1482], ["O", 0.9457, 0.5903, 0.0944], ["O", 0.1813, 0.0281, 0.9329], ["Hf", 0.1962, 0.4873, 0.2714], ["N", 0.7656, 0.5853, 0.5897], ["O", 0.8513, 0.7006, 0.8891], ["Mg", 0.9639, 0.1329, 0.714], ["Mg", 0.6897, 0.924, 0.6969], ["O", 0.3731, 0.4808, 0.2312], ["Mg", 0.7932, 0.8293, 0.3745], ["Hf", 0.5676, 0.167, 0.1247], ["N", 0.5046, 0.1536, 0.9631], ["Mg", 0.0058, 0.7577, 0.8272], ["Mg", 0.5481, 0.9443, 0.9654], ["N", 0.5244, 0.6335, 0.4617], ["N", 0.3911, 0.6688, 0.7503], ["O", 0.2976, 0.0168, 0.62], ["Mg", 0.352, 0.5029, 0.7499], ["O", 0.2231, 0.0653, 0.377], ["N", 0.6977, 0.1833, 0.4317], ["O", 0.1654, 0.4914, 0.0875], ["O", 0.8016, 0.0642, 0.6905], ["Mg", 0.5675, 0.4953, 0.1716], ["Mg", 0.9049, 0.4829, 0.3632], ["N", 0.0602, 0.1663, 0.1122], ["O", 0.9688, 0.4524, 0.5103], ["N", 0.2468, 0.5195, 0.4352], ["O", 0.0788, 0.3591, 0.8791], ["Mg", 0.8448, 0.5492, 0.9664], ["Mg", 0.5877, 0.8814, 0.4792], ["Mg", 0.4621, 0.0119, 0.6282], ["O", 0.0862, 0.8811, 0.2754], ["N", 0.9428, 0.1541, 0.8951], ["Mg", 0.6946, 0.5878, 0.4262], ["Mg", 0.0239, 0.9692, 0.9387], ["Mg", 0.1448, 0.7706, 0.624], ["Mg", 0.2407, 0.8315, 0.2037], ["O", 0.873, 0.4791, 0.8021], ["O", 0.1069, 0.6187, 0.8971], ["Mg", 0.0724, 0.9932, 0.3947], ["Mg", 0.2514, 0.6993, 0.853], ["Mg", 0.2726, 0.8927, 0.9852], ["Mg", 0.1088, 0.5392, 0.5451], ["O", 0.4714, 0.3744, 0.7727], ["O", 0.0731, 0.7004, 0.482], ["Mg", 0.5057, 0.7347, 0.3104], ["O", 0.2274, 0.2875, 0.2654], ["Mg", 0.297, 0.2184, 0.4046], ["N", 0.5339, 0.3471, 0.0935], ["Mg", 0.9115, 0.9414, 0.6316], ["Mg", 0.1202, 0.3129, 0.7086], ["O", 0.1731, 0.2642, 0.5272], ["Mg", 0.0009, 0.2778, 0.5054], ["Mg", 0.239, 0.6937, 0.4043], ["Mg", 0.2174, 0.435, 0.9446], ["N", 0.544, 0.8467, 0.6422], ["Mg", 0.3212, 0.9413, 0.4544], ["O", 0.3865, 0.9507, 0.8741], ["N", 0.2863, 0.2656, 0.9791], ["Mg", 0.6428, 0.4132, 0.7704], ["O", 0.9407, 0.9161, 0.8027], ["Mg", 0.467, 0.8215, 0.7956], ["N", 0.1657, 0.6599, 0.2442], ["Mg", 0.8222, 0.022, 0.864], ["Mg", 0.4434, 0.9736, 0.2354], ["N", 0.8602, 0.6619, 0.356], ["N", 0.0028, 0.0561, 0.5399], ["N", 0.4396, 0.3233, 0.4784], ["O", 0.6351, 0.846, 0.3268], ["O", 0.5592, 0.137, 0.678], ["O", 0.7068, 0.5396, 0.0767], ["Mg", 0.3474, 0.0918, 0.9759]]}, "structure_after_r2scan": {"lattice_angstrom": [[11.556, 0.047, -0.245], [0.047, 11.81, -0.081], [-0.245, -0.081, 11.797]], "sites_fractional": [["Mg", 0.8636, 0.8091, 0.013], ["Mg", 0.0184, 0.7308, 0.3162], ["Hf", 0.1316, 0.1955, 0.9121], ["N", 0.1971, 0.4744, 0.687], ["Hf", 0.8791, 0.6987, 0.5257], ["Mg", 0.9941, 0.9556, 0.1652], ["Mg", 0.8174, 0.6288, 0.7471], ["Mg", 0.5957, 0.7831, 0.1239], ["O", 0.0118, 0.4298, 0.2576], ["O", 0.7064, 0.4359, 0.3387], ["Mg", 0.3672, 0.3129, 0.1866], ["Mg", 0.7668, 0.2688, 0.3031], ["Mg", 0.4084, 0.7271, 0.5936], ["O", 0.4789, 0.9985, 0.4501], ["O", 0.2692, 0.7935, 0.5342], ["Mg", 0.9833, 0.4547, 0.0957], ["Mg", 0.5275, 0.6265, 0.9004], ["O", 0.6756, 0.3502, 0.6254], ["Mg", 0.4107, 0.4921, 0.4055], ["Hf", 0.4484, 0.318, 0.9493], ["N", 0.2779, 0.7267, 0.0391], ["O", 0.6611, 0.5718, 0.8172], ["N", 0.7908, 0.8489, 0.5257], ["O", 0.8923, 0.3353, 0.0312], ["O", 0.5566, 0.7824, 0.9591], ["Hf", 0.1138, 0.6669, 0.0621], ["Mg", 0.6227, 0.3504, 0.4629], ["O", 0.5854, 0.9775, 0.1297], ["O", 0.6641, 0.9858, 0.848], ["O", 0.7662, 0.793, 0.1469], ["Mg", 0.8053, 0.6338, 0.1761], ["Mg", 0.1703, 0.1086, 0.5772], ["O", 0.1482, 0.1599, 0.7451], ["Mg", 0.373, 0.5935, 0.1033], ["O", 0.7094, 0.2888, 0.877], ["O", 0.8616, 0.9724, 0.2918], ["O", 0.9249, 0.2317, 0.355], ["Mg", 0.0503, 0.2627, 0.2554], ["Mg", 0.7542, 0.9691, 0.1558], ["N", 0.8663, 0.9875, 0.0309], ["O", 0.9875, 0.6714, 0.6792], ["O", 0.3086, 0.9723, 0.1304], ["Mg", 0.7104, 0.18, 0.6054], ["Mg", 0.8408, 0.4289, 0.6254], ["O", 0.1786, 0.8204, 0.7817], ["Mg", 0.8998, 0.3208, 0.8543], ["Mg", 0.2511, 0.9739, 0.7722], ["Mg", 0.5982, 0.6383, 0.6495], ["O", 0.9419, 0.2899, 0.6677], ["Mg", 0.0487, 0.5203, 0.7809], ["Mg", 0.6171, 0.1468, 0.8336], ["O", 0.3805, 0.4985, 0.9485], ["N", 0.4346, 0.1528, 0.2435], ["O", 0.3555, 0.8245, 0.3243], ["Mg", 0.2736, 0.4006, 0.5492], ["Mg", 0.2351, 0.1007, 0.2153], ["Mg", 0.8452, 0.0879, 0.4155], ["O", 0.5251, 0.6409, 0.1788], ["Hf", 0.9058, 0.1572, 0.0571], ["Mg", 0.5209, 0.1505, 0.4034], ["Mg", 0.4966, 0.2875, 0.6392], ["O", 0.0424, 0.8309, 0.0291], ["Mg", 0.7202, 0.3469, 0.0382], ["O", 0.7443, 0.1958, 0.1485], ["O", 0.933, 0.6123, 0.0738], ["O", 0.1908, 0.0282, 0.9272], ["Hf", 0.1859, 0.4881, 0.2689], ["N", 0.7595, 0.593, 0.587], ["O", 0.8534, 0.7194, 0.8779], ["Mg", 0.9659, 0.1307, 0.7083], ["Mg", 0.6906, 0.9243, 0.695], ["O", 0.3639, 0.4776, 0.2316], ["Mg", 0.7764, 0.8281, 0.3313], ["Hf", 0.5651, 0.1636, 0.1318], ["N", 0.5072, 0.1475, 0.9666], ["Mg", 0.0126, 0.7637, 0.8241], ["Mg", 0.5526, 0.957, 0.9619], ["N", 0.5119, 0.6242, 0.4712], ["N", 0.4183, 0.6611, 0.7585], ["O", 0.3008, 0.0145, 0.6215], ["Mg", 0.3613, 0.5004, 0.7625], ["O", 0.2204, 0.0691, 0.3884], ["N", 0.6916, 0.1873, 0.4306], ["O", 0.1494, 0.4898, 0.0849], ["O", 0.8, 0.0631, 0.6864], ["Mg", 0.5932, 0.4862, 0.1832], ["Mg", 0.8929, 0.4825, 0.3601], ["N", 0.0593, 0.1295, 0.1387], ["O", 0.9596, 0.4494, 0.5075], ["N", 0.237, 0.5216, 0.4334], ["O", 0.0843, 0.3592, 0.8658], ["Mg", 0.806, 0.5725, 0.9464], ["Mg", 0.6002, 0.8712, 0.4805], ["Mg", 0.4672, 0.0101, 0.6227], ["O", 0.0884, 0.8814, 0.2813], ["N", 0.9574, 0.1502, 0.8908], ["Mg", 0.6794, 0.5875, 0.4277], ["Mg", 0.0314, 0.9712, 0.9327], ["Mg", 0.1387, 0.7678, 0.6255], ["Mg", 0.2376, 0.8276, 0.2044], ["O", 0.8771, 0.4802, 0.8002], ["O", 0.1132, 0.6216, 0.8917], ["Mg", 0.0634, 0.0005, 0.3905], ["Mg", 0.2654, 0.6916, 0.8555], ["Mg", 0.2778, 0.884, 0.9874], ["Mg", 0.0994, 0.542, 0.5398], ["O", 0.4775, 0.3695, 0.7813], ["O", 0.0603, 0.704, 0.479], ["Mg", 0.4857, 0.7169, 0.3249], ["O", 0.2178, 0.2932, 0.2677], ["Mg", 0.286, 0.2271, 0.4072], ["N", 0.5397, 0.3405, 0.1011], ["Mg", 0.9071, 0.9465, 0.6167], ["Mg", 0.1203, 0.3197, 0.6977], ["O", 0.1696, 0.2695, 0.5314], ["Mg", 0.9934, 0.2753, 0.5037], ["Mg", 0.2329, 0.6973, 0.404], ["Mg", 0.2156, 0.4325, 0.9521], ["N", 0.5435, 0.8465, 0.6427], ["Mg", 0.3157, 0.9361, 0.4591], ["O", 0.3925, 0.9436, 0.8796], ["N", 0.2876, 0.2657, 0.9924], ["Mg", 0.6526, 0.4104, 0.7799], ["O", 0.9554, 0.9233, 0.7846], ["Mg", 0.4827, 0.8204, 0.8018], ["N", 0.1564, 0.6607, 0.2408], ["Mg", 0.8282, 0.0175, 0.8565], ["Mg", 0.4578, 0.9606, 0.2608], ["N", 0.8462, 0.6577, 0.3485], ["N", 0.9987, 0.0638, 0.5357], ["N", 0.4331, 0.3228, 0.4793], ["O", 0.6036, 0.8353, 0.3155], ["O", 0.5587, 0.1403, 0.6737], ["O", 0.7218, 0.5144, 0.0809], ["Mg", 0.3471, 0.0858, 0.9932]]}, "run_times": ["r²SCAN and HSE06 on the channel's crystal in our DFT code (4 atoms): 11 s on 16 vCPUs (Intel Xeon).", "melt, quench and vibrations of the glass with PET-MAD, 6 runs (135 atoms): 2,556 to 2,738 s each on 4 vCPUs (AMD EPYC).", "r²SCAN relaxation of the glass in our DFT code, 6 runs (135 atoms): 140 to 1,741 s each on 16 vCPUs (AMD EPYC, Intel Xeon).", "levels of the glass in our DFT code, once with HSE06 and twice with dielectric-dependent PBE0, 6 runs (135 atoms): 454 to 996 s each on 16 vCPUs (AMD EPYC, Intel Xeon).", "melt and quench of the insulator on the channel with PET-MAD, 10 runs (313 atoms): 1,336 to 3,132 s each on 16 vCPUs (AMD EPYC).", "r²SCAN relaxation of the stack in our DFT code, 10 runs (403 atoms): 524 to 1,206 s each on 16 vCPUs (AMD EPYC, Intel Xeon)."]}